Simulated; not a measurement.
{"formula": "Cr2O(PO4)2", "space_group": "Pnma", "property": "magnetic moments under pressure", "method": {"name": "r²SCAN+U (U = 1 eV on Cr), from cells of slightly less and more volume with the shape and atoms relaxed, at 0 K", "program": "dft", "known_error": "In our tests of r²SCAN on three strongly magnetic metals, the net moment's fall with pressure was within 12% of the measured one in two of them, but three times too small in YFe₂, and in 29 crystals whose d ln m/d ln V was 1 or more, another meta-GGA found no magnetic order in half, and typically differed by a factor of two in the rest."}, "notes": ["The remaining notes are on the crystal's structure and ground state.", "r²SCAN+U can choose the wrong magnetic order, or give one to a crystal that really has none."], "caution": "The crystal's structure or ground state is in some doubt; see the notes after the results.", "structure": {"cell": {"a": 13.508, "b": 6.237, "c": 7.633}, "sites": [["Cr", "4a", 0, 0, 0], ["Cr", "4c", 0.1175, 0.25, 0.3457], ["P", "4c", 0.3038, 0.25, 0.409], ["P", "4c", 0.4392, 0.25, 0.8462], ["O", "4c", 0.0158, 0.25, 0.5073], ["O", "4c", 0.0449, 0.25, 0.1447], ["O", "4c", 0.217, 0.25, 0.5385], ["O", "4c", 0.2445, 0.25, 0.2345], ["O", "4c", 0.4934, 0.25, 0.6641], ["O", "8d", 0.1247, 0.5525, 0.3525], ["O", "8d", 0.1313, 0.5492, 0.9242]], "relaxed_in": "r²SCAN+U (U = 1 eV on Cr)", "starting_structure": "a calculated one from the Materials Project"}, "values": {"log_moment_slope_with_log_volume": 0.57, "hydrostatic_bulk_modulus_GPa": 82.1}, "ground_state": {"method": "r²SCAN+U", "program": "dft", "energy_above_hull_meV_per_atom": 94, "magnetic_order": "ferromagnetic"}, "notes_on_the_results": {"notes": ["With 2% less and more volume (steps of 0.02 in ln V), and the shape and atoms relaxed, in the same magnetic order, the pressure changes by +1.61 and −1.68 GPa, which is a bulk modulus of 82.1 GPa. Each 1% of volume changes a by 0.13%, b by 0.20% and c by 0.66%.", "The integral of the spin density's size, which is 0.44 μB per atom, changes by −1.09% when squeezed and by +1.21% when stretched, so d ln m/d ln V is 0.57. The net moment doesn't change.", "The remaining notes are on the crystal's structure and ground state.", "The crystal comes out as a metal with its U, which suits insulators: a U favours moments, and an order of charges or orbitals that would open a gap can be missed."]}, "run_times": {"this_property": ["r²SCAN+U relaxation in a fixed cell, 8 runs (52 atoms, 144 k-points, spin-polarised): from 86 s (3 steps) to 2.7 min (6 steps) on 16 vCPUs (AMD EPYC), summing to 16 min."]}}